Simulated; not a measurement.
{"formula": "NbS3", "space_group": "P-1", "property": "point defect", "of": {"defect": "F on S's site", "site": ["S", "2i", 0.0352, 0.133, 0.837]}, "method": {"name": "HSE06 supercell at one k-point, with the atoms held where r²SCAN+rVV10 left them after a search in PBEsol, and corrected for its size", "program": "VASP 6.6.1, with our DFT code for the band gap and the permittivities, and pydefect 0.10.1 for the correction", "known_error": "Twenty donors' levels were 0.13 eV from measured ones on average, but the eight deeper than 0.1 eV were 0.3 off and the worst 1.2."}, "notes": ["Each charge's spin was chosen at a k-point that splits degenerate levels, and in PBEsol unless another came close there, so a higher one may be the true one. Only the nearest neighbours are listed, so longer bonds may be left out."], "caution": "Some of these results are doubtful; see the notes after them.", "values": {"host_band_gap_eV": 1.09, "stable_charges": [1, 0, -1], "transition_levels": [{"charges": "+1/0", "above_valence_band_eV": 0.27, "below_conduction_band_eV": 0.82}, {"charges": "0/-1", "above_valence_band_eV": 0.76, "below_conduction_band_eV": 0.33}]}, "structure": {"cell": {"a": 4.995, "b": 6.755, "c": 9.184, "alpha": 90.07, "beta": 97.19, "gamma": 90.02}, "sites": [["Nb", "2i", 0.2137, 0.0973, 0.3447], ["Nb", "2i", 0.2166, 0.6492, 0.3537], ["S", "2i", 0.0244, 0.6229, 0.8127], ["S", "2i", 0.0352, 0.133, 0.837], ["S", "2i", 0.26, 0.3661, 0.544], ["S", "2i", 0.2651, 0.8856, 0.5633], ["S", "2i", 0.3661, 0.8678, 0.1564], ["S", "2i", 0.3779, 0.3764, 0.1857]], "relaxed_in": "r²SCAN+rVV10", "starting_structure": "a calculated one from the Materials Project"}, "ground_state": {"method": "r²SCAN+rVV10", "program": "our DFT code", "energy_above_hull_meV_per_atom": 21, "magnetic_order": "none"}, "notes_on_the_results": {"notes": ["Charges from +1 to −1 were calculated, in a supercell of 64 atoms whose images lie 11.4 Å apart. There, at one mean-value k-point, away from Γ, VASP relaxed 13 defect structures with PBEsol, and then, with r²SCAN+rVV10, the best at each charge that the defect held. A relaxation stops, often at its first step in the second functional, once it is predicted to gain under 4 meV more in the first or 8 meV in the second, and that gain is counted. One that runs out of steps may have up to 50 meV left. The size correction (after Kumagai and Oba) uses a static permittivity of 6.5 to 13.2 by axis. Of three sites it is on the one that is lowest at a charge of +1, by 0.08 and 1.01 eV in PBEsol. Its other charges were started only there, and on another site its levels may differ. Of the six sites that S has, only three were calculated.", "VASP then ran HSE06 on three of the defect's structures and on the perfect cell, with the atoms held. Those are the states that were stable in r²SCAN or might become so, and the hybrid hasn't tested any other charge. The valence-band top is the perfect cell's highest level, moved by r²SCAN's step from its k-point to the true top, and the gap of 1.1 eV is HSE06's by our DFT code.", "As the Fermi level rises through the gap, the defect's charge goes from +1 to 0, then −1. (+1/0) lies 0.27 eV above the valence-band top and 0.82 eV below the conduction-band bottom. (0/−1) lies 0.76 eV above the valence-band top and 0.33 eV below the conduction-band bottom.", "Counting from the valence-band top, the study from r²SCAN+rVV10's energies, in the same gap, has (+1/0) at 0.43 eV; (0/−1) at 0.78 eV.", "At a charge of +1, with two unpaired electrons and 67% of the atoms' spin on four Nb, it has 2 Nb at 2.21 Å and 1 S at 2.62 Å, where S had 1 S at 2.01 Å, and lies 0.8 Å off the site. At a charge of 0, with one unpaired electron and 75% of the atoms' spin on two Nb, it has 2 Nb at 2.21 Å and 2 S at 2.61 to 2.69 Å, where S had 1 S at 2.01 Å, and lies 0.8 Å off the site. At a charge of −1, it has 2 Nb at 2.20 Å and 2 S at 2.66 Å, where S had 1 S at 2.01 Å, and lies 0.7 Å off the site.", "In r²SCAN another spin lay about as low at a charge of +1. The hybrid wasn't run with that spin, so such a charge may be more stable than it seems here.", "The remaining notes are on the crystal's structure and ground state.", "The crystal lies 21 meV per atom above another structure of this formula, one from the Materials Project in space group P2_1/m.", "In r²SCAN+rVV10, a gap as narrow as this crystal's is often half the real one, or less."]}, "run_times": {"this_property": ["Our DFT code, r²SCAN single point, 2 runs (16 atoms): 10 s (36 k-points) and 17 s (128 k-points) on 4 vCPUs.", "Our DFT code, r²SCAN single point with band energies, 2 runs (16 atoms, 84 k-points): 8 s (bands at 76 k-points) and 23 s (bands at 230 k-points) on 16 vCPUs.", "Our DFT code, r²SCAN single point with band energies, 3 runs (16 atoms): from 12 s (84 k-points, bands at 30 k-points) to 19 s (84 k-points, bands at 15 k-points) on 4 vCPUs, summing to 49 s.", "Our DFT code, HSE06 single point with band energies (16 atoms, 64 k-points, bands at 5 k-points): 87 s on 32 vCPUs (AMD EPYC).", "Our DFT code, r²SCAN DFPT Γ-point phonons, permittivity and Born charges with their ground state (16 atoms, 128 k-points, further k-points of its own for the field's response): 3.3 min on 16 vCPUs (AMD EPYC).", "pydefect, finite-size charge corrections, 16 runs: 2 to 3 s each on 4 vCPUs, summing to 33 s.", "Its runs, timed or not, include those on the perfect crystal, and the semilocal search for the defect's structures."]}}